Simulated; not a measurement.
{"material": "amorphous SiO₂/largely crystalline HfO₂ with an oxide layer of 75% Tb and 25% Y", "family": "dipole layers between amorphous silica and largely crystalline hafnia", "design": {"dopant": "Tb", "codopant": "Y", "share": 25}, "added_cations_1e14_per_cm2": {"Tb": 5.44, "Y": 1.81}, "method": "Learned potentials made this structure. NEP89 quenched the two films, and PET-MAD relaxed them, and then, with every mass set to 25 u, melted the middle of the stack at 5000 K, held it at 3200 K for 4.5 ps, cooled it to 1400 K in 9 ps and then to 100 K, and relaxed it. r²SCAN in our DFT code at 500 eV (PAW, Γ point, dipole correction) then relaxed it for up to 12 steps, towards 0.12 eV/Å. Atoms tagged 0 stayed where the potentials put them, and those tagged 2 moved as one body. The undoped stacks' and crystalline oxides' values were calculated beforehand in our DFT code, with the same PAW files. A threshold shift is the vacuum step of a blank, which is the same stack with a layer of HfO₂, less this stack's. The learned potential is poor for open 4f shells, so it melted Y in place of Tb, and only the DFT relaxation tells the two apart. There Tb is trivalent, with its 4f electrons held in the core, so their levels are left out of the gap.", "check_against_measurements": "This method missed its check: for six elements, differences between mean shifts were 0.32 V off, where 0.25 was allowed and predicting no change gives 0.44. That supports a large change's direction, and not its size. The other quantities are unchecked. No measured shift was compared for Tb. Measured with Y alone, in other stacks: −0.14 V for 0.1 nm of its oxide, and −0.22 V for 0.7 nm (Zheng et al., IEEE Transactions on Electron Devices, 2022).", "limits": "There is no silicon channel, gate metal or fixed charge, and the layer was put at the interface by hand. The potentials have no explicit long-range electrostatics. PET-MAD's energies favour large dipoles more than r²SCAN's do, so it probably exaggerates differences between layers. The slab's free faces can set its gap. The melt's height is fixed by an assumed volume for each oxide, which the added thickness mostly repeats.", "note": "This is one small glass. Its step scatters from glass to glass by 0.6 to 1.2 V, depending on the layer, so only the mean of many is a prediction. A state's shares are as our DFT code divides it among the atoms, and another division would give other shares.", "caution": "Some of these results are doubtful; see the notes after them.", "zero_of_the_shifts": "The blank only adds HfO₂ to HfO₂, which should shift nothing, yet its vacuum step lies 0.26 ± 0.05 V from that of the stack with no layer, for an unknown cause. So the zero of these shifts is unsure by about that much, and those from the blank were mostly more negative than the measured ones.", "threshold_shift_of_all_cells_V": {"mean": -0.45, "standard_error": 0.07, "cells": 126, "mean_from_the_stack_with_no_layer": -0.193}, "r2SCAN": {"vacuum_step_hafnia_less_silica_eV": -2.096, "slab_gap_eV": 3.928, "highest_filled_state_shares": {"O": 0.95, "Si": 0.02, "Hf": 0.0, "Tb": 0.02, "Y": 0.0}, "lowest_empty_state_shares": {"O": 0.41, "Si": 0.0, "Hf": 0.58, "Tb": 0.0, "Y": 0.0}, "threshold_shift_V": 0.266, "largest_force_left_eV_per_angstrom": 0.099, "dopants": {"Tb": {"effective_coordination_number": 5.14, "oxygen_bond_angstrom": 2.275, "share_of_its_oxygens_on_Si": 0.46, "share_of_its_oxygens_on_Hf": 0.65}, "Y": {"effective_coordination_number": 4.97, "oxygen_bond_angstrom": 2.205, "share_of_its_oxygens_on_Si": 0.62, "share_of_its_oxygens_on_Hf": 0.38}}, "Si_O_Si_bridges": 39, "oxygens_on_one_Si": 18, "O_O_bonds": 0}, "structure_from_the_learned_potentials": {"cell_angstrom": [10.5, 10.5, 29.0], "elements": "O O Si O O Si O O O O Si Si O Si O O Si Si Si O Si O O O Si Si O O O O Si Si O O O O Si O O O O O Si O Si Si O Si O O O O Si O O O O O O O O Si O Si Si Si O O Si O O O O O Hf O O O O O O Hf Hf Hf Hf O Hf Hf O O O O O O O Hf O Hf O O O O O O Hf O Hf Hf O O Hf O Hf O O O O O Hf Hf Hf O O Hf O O O Hf O O O Hf Hf O O Hf O O O O Hf Hf O O O O O Tb Tb O O O Y O O Tb O Tb Tb O O Y O Tb", "tags": "10011100110111100111001010010100011010000001010000110001011001111111010121122121211112211111222221211221122211222122111111112222111221221211222211111111111111111111", "positions_angstrom": [[1.698, 6.094, 11.546], [4.109, 6.675, 7.323], [1.584, 4.051, 7.846], [4.933, 2.742, 15.875], [6.002, 6.288, 11.214], [2.388, 4.908, 10.741], [2.352, 7.379, 5.569], [8.678, 5.124, 7.463], [5.766, 3.701, 10.873], [8.748, 3.625, 9.575], [1.629, 8.667, 6.29], [6.916, 5.875, 12.474], [9.734, 1.505, 13.847], [1.504, 9.411, 9.213], [7.71, 0.133, 13.239], [1.655, 8.47, 7.916], [7.398, 9.168, 8.379], [3.079, 2.08, 11.883], [9.356, 9.372, 10.836], [3.645, 1.544, 10.427], [3.836, 0.393, 6.148], [2.869, 3.189, 7.378], [3.596, 0.565, 15.165], [0.127, 3.354, 7.682], [2.902, 9.578, 15.13], [7.943, 5.652, 6.099], [7.91, 9.407, 5.279], [0.229, 8.925, 10.061], [6.96, 10.434, 7.459], [3.046, 9.525, 9.832], [5.672, 6.67, 7.742], [6.789, 10.482, 5.838], [5.194, 10.15, 5.598], [1.541, 0.54, 8.837], [1.862, 1.367, 12.565], [5.534, 3.272, 6.504], [10.076, 6.135, 15.344], [0.074, 8.82, 5.802], [6.182, 8.06, 8.438], [6.534, 6.389, 6.411], [7.602, 4.289, 5.226], [2.514, 9.981, 5.896], [3.943, 3.288, 6.148], [7.428, 2.644, 14.742], [9.007, 8.393, 6.005], [3.818, 2.111, 14.857], [3.984, 0.674, 7.753], [2.973, 6.073, 6.317], [8.116, 2.613, 7.129], [3.692, 1.853, 5.394], [10.426, 3.696, 11.699], [1.632, 4.31, 9.445], [9.042, 3.619, 7.977], [3.614, 4.779, 5.494], [7.008, 1.477, 5.193], [1.447, 9.619, 15.77], [8.846, 6.849, 5.452], [2.718, 3.673, 11.806], [9.938, 7.51, 14.489], [8.65, 8.45, 7.603], [5.913, 5.393, 8.71], [3.17, 0.565, 9.192], [9.656, 0.398, 11.322], [8.958, 3.745, 11.167], [8.873, 1.045, 12.56], [5.381, 5.113, 10.228], [7.061, 7.193, 13.391], [8.19, 2.377, 11.826], [7.038, 2.917, 5.963], [8.03, 9.46, 9.846], [1.665, 5.462, 7.068], [4.257, 2.1, 13.182], [0.443, 5.982, 23.8], [0.562, 5.126, 14.513], [2.672, 4.129, 19.614], [8.083, 7.723, 21.791], [5.363, 0.728, 21.986], [9.042, 9.895, 15.655], [8.128, 2.471, 23.746], [4.452, 7.73, 18.363], [0.438, 2.482, 23.805], [8.227, 8.772, 14.075], [2.943, 7.877, 19.654], [10.413, 5.916, 18.473], [5.187, 5.869, 18.322], [0.436, 9.484, 23.807], [6.836, 4.222, 23.373], [8.067, 7.836, 19.709], [9.499, 0.702, 18.131], [9.141, 8.517, 12.167], [5.341, 6.061, 16.32], [6.491, 4.172, 17.942], [8.084, 4.22, 21.788], [8.128, 9.468, 23.752], [5.363, 4.228, 21.983], [1.585, 7.733, 23.378], [0.113, 0.73, 21.989], [2.915, 0.614, 19.603], [2.833, 7.739, 21.791], [4.022, 2.551, 20.022], [6.9, 1.153, 17.301], [8.083, 0.719, 21.793], [5.363, 7.731, 21.985], [9.231, 2.487, 20.088], [5.374, 2.392, 18.049], [0.111, 7.732, 21.991], [4.248, 2.478, 22.272], [6.834, 7.723, 23.376], [9.166, 4.261, 18.267], [9.337, 7.652, 18.175], [1.583, 0.732, 23.381], [8.133, 5.967, 23.746], [9.499, 2.477, 22.275], [6.73, 2.32, 19.654], [5.687, 2.476, 23.8], [2.879, 9.484, 23.751], [3.853, 4.265, 17.979], [9.249, 5.959, 20.193], [7.766, 4.172, 19.673], [8.596, 1.355, 15.718], [10.393, 2.601, 18.315], [0.626, 6.486, 16.612], [3.079, 6.202, 14.492], [8.015, 0.629, 19.524], [2.834, 4.23, 21.787], [2.884, 5.983, 23.741], [2.881, 2.486, 23.749], [9.501, 5.976, 22.274], [1.559, 2.148, 19.399], [9.181, 9.509, 20.228], [3.981, 5.819, 20.103], [9.497, 9.479, 22.278], [6.832, 0.723, 23.378], [4.201, 0.736, 18.063], [5.69, 5.976, 23.797], [4.251, 5.979, 22.269], [6.81, 6.145, 19.509], [0.113, 4.227, 21.989], [4.025, 9.527, 20.264], [1.556, 6.358, 19.48], [1.588, 4.23, 23.375], [4.246, 9.48, 22.276], [5.686, 9.476, 23.804], [2.834, 0.737, 21.794], [1.216, 4.25, 18.094], [3.809, 5.41, 10.165], [3.944, 8.725, 16.048], [2.432, 4.97, 16.037], [0.023, 9.338, 17.262], [8.169, 4.982, 11.927], [6.942, 9.389, 19.011], [1.793, 9.458, 18.946], [6.272, 2.855, 12.766], [6.121, 4.904, 13.563], [6.573, 8.831, 15.326], [4.928, 7.405, 14.565], [2.514, 3.053, 14.989], [0.772, 3.02, 13.522], [5.605, 9.583, 17.166], [8.673, 5.578, 15.819], [10.101, 2.456, 16.336], [6.847, 4.516, 15.697], [3.006, 8.804, 13.699], [1.524, 7.174, 13.308]]}, "structure_after_r2SCAN": {"cell_angstrom": [10.5, 10.5, 29.0], "elements": "O O Si O O Si O O O O Si Si O Si O O Si Si Si O Si O O O Si Si O O O O Si Si O O O O Si O O O O O Si O Si Si O Si O O O O Si O O O O O O O O Si O Si Si Si O O Si O O O O O Hf O O O O O O Hf Hf Hf Hf O Hf Hf O O O O O O O Hf O Hf O O O O O O Hf O Hf Hf O O Hf O Hf O O O O O Hf Hf Hf O O Hf O O O Hf O O O Hf Hf O O Hf O O O O Hf Hf O O O O O Tb Tb O O O Y O O Tb O Tb Tb O O Y O Tb", "tags": "10011100110111100111001010010100011010000001010000110001011001111111010121122121211112211111222221211221122211222122111111112222111221221211222211111111111111111111", "positions_angstrom": [[1.523, 6.248, 11.3], [4.109, 6.675, 7.323], [1.584, 4.051, 7.846], [4.963, 2.758, 15.585], [5.907, 6.363, 11.18], [2.309, 5.009, 10.689], [2.352, 7.379, 5.569], [8.678, 5.124, 7.463], [5.695, 3.766, 10.874], [8.769, 3.619, 9.555], [1.629, 8.667, 6.29], [6.934, 5.893, 12.322], [9.608, 1.37, 13.683], [1.522, 9.462, 9.16], [7.526, 0.193, 12.879], [1.655, 8.47, 7.916], [7.398, 9.168, 8.379], [2.94, 2.225, 11.792], [9.381, 9.474, 10.718], [3.509, 1.697, 10.339], [3.836, 0.393, 6.148], [2.869, 3.189, 7.378], [3.512, 0.644, 14.982], [0.127, 3.354, 7.682], [2.855, 9.678, 14.646], [7.943, 5.652, 6.099], [7.91, 9.407, 5.279], [0.268, 8.975, 10.036], [6.96, 10.434, 7.459], [3.028, 9.623, 9.826], [5.672, 6.67, 7.742], [6.789, 10.482, 5.838], [5.194, 10.15, 5.598], [1.51, 0.57, 8.738], [1.758, 1.475, 12.506], [5.534, 3.272, 6.504], [10.146, 6.313, 15.124], [0.074, 8.82, 5.802], [6.182, 8.06, 8.438], [6.534, 6.389, 6.411], [7.602, 4.289, 5.226], [2.514, 9.981, 5.896], [3.943, 3.288, 6.148], [7.492, 2.792, 14.643], [9.007, 8.393, 6.005], [3.755, 2.194, 14.666], [3.984, 0.674, 7.753], [2.973, 6.073, 6.317], [8.116, 2.613, 7.129], [3.692, 1.853, 5.394], [10.401, 3.728, 11.754], [1.612, 4.278, 9.437], [9.042, 3.619, 7.977], [3.614, 4.779, 5.494], [7.008, 1.477, 5.193], [1.306, 9.614, 15.026], [8.846, 6.849, 5.452], [2.652, 3.828, 11.792], [9.871, 7.648, 14.286], [8.65, 8.45, 7.603], [5.913, 5.393, 8.71], [3.122, 0.649, 9.149], [9.612, 0.535, 11.1], [8.981, 3.818, 11.122], [8.773, 1.094, 12.344], [5.303, 5.159, 10.2], [7.141, 7.168, 13.284], [8.137, 2.497, 11.754], [7.038, 2.917, 5.963], [8.008, 9.47, 9.834], [1.665, 5.462, 7.068], [4.161, 2.161, 13.018], [0.325, 6.051, 23.361], [0.533, 5.21, 14.36], [2.537, 4.245, 19.18], [7.965, 7.792, 21.352], [5.244, 0.797, 21.548], [8.878, 9.914, 15.422], [8.009, 2.541, 23.307], [4.281, 7.795, 17.929], [0.319, 2.551, 23.366], [8.117, 8.89, 13.838], [2.783, 7.934, 19.219], [10.254, 5.951, 18.005], [5.079, 5.963, 17.936], [0.318, 9.554, 23.368], [6.717, 4.292, 22.934], [7.972, 7.94, 19.266], [9.404, 0.799, 17.646], [9.244, 8.653, 12.079], [5.18, 6.107, 15.908], [6.382, 4.262, 17.589], [7.965, 4.29, 21.349], [8.009, 9.538, 23.313], [5.244, 4.297, 21.544], [1.467, 7.802, 22.939], [-0.006, 0.799, 21.55], [2.796, 0.681, 19.185], [2.715, 7.808, 21.352], [3.927, 2.634, 19.601], [6.839, 1.193, 17.078], [7.965, 0.789, 21.354], [5.244, 7.8, 21.546], [9.143, 2.514, 19.673], [5.258, 2.496, 17.741], [-0.008, 7.802, 21.552], [4.129, 2.548, 21.833], [6.715, 7.793, 22.937], [9.05, 4.238, 17.864], [9.263, 7.742, 17.779], [1.465, 0.802, 22.942], [8.014, 6.036, 23.307], [9.38, 2.546, 21.836], [6.626, 2.422, 19.318], [5.568, 2.545, 23.361], [2.76, 9.553, 23.312], [3.766, 4.355, 17.597], [9.156, 5.998, 19.75], [7.673, 4.24, 19.276], [8.555, 1.388, 15.576], [10.349, 2.661, 17.926], [0.739, 6.798, 16.327], [2.925, 6.446, 13.979], [7.893, 0.708, 19.054], [2.716, 4.3, 21.348], [2.765, 6.052, 23.302], [2.763, 2.555, 23.31], [9.382, 6.046, 21.835], [1.481, 2.25, 19.025], [9.071, 9.61, 19.786], [3.875, 5.916, 19.688], [9.378, 9.549, 21.839], [6.714, 0.792, 22.939], [4.081, 0.841, 17.674], [5.572, 6.046, 23.358], [4.132, 6.049, 21.83], [6.722, 6.252, 19.067], [-0.006, 4.297, 21.55], [3.884, 9.582, 19.823], [1.43, 6.375, 19.066], [1.47, 4.3, 22.937], [4.128, 9.549, 21.837], [5.567, 9.545, 23.365], [2.715, 0.806, 21.355], [1.102, 4.335, 17.656], [3.743, 5.504, 10.122], [3.752, 8.735, 15.624], [2.515, 5.256, 15.647], [0.056, 9.265, 16.736], [8.222, 5.144, 11.715], [6.805, 9.433, 18.604], [1.695, 9.541, 18.45], [6.212, 2.812, 12.71], [6.173, 4.896, 13.391], [6.384, 8.993, 14.944], [4.826, 7.524, 14.068], [2.509, 3.187, 14.868], [0.608, 2.992, 13.643], [5.387, 9.653, 16.794], [8.838, 5.762, 15.851], [10.178, 2.503, 15.922], [6.962, 4.721, 15.464], [3.137, 9.023, 13.183], [1.37, 7.586, 12.891]]}, "notes_on_the_results": {"known_limit": "Where our DFT code holds a lanthanide's 4f shell in the core, it uses pslibrary's PAW files with an added f projector. That projector was set by agreement with VASP, so a repeat in VASP isn't wholly independent. "}, "run_times": ["melt and quench of 2 cells with the learned potential PET-MAD, 64 runs (164 atoms): 2,499 to 4,549 s each on 4 vCPUs (AMD EPYC, Intel Xeon).", "r²SCAN relaxation in our DFT code, 127 runs (164 atoms): 147 to 1,082 s each on 16 vCPUs (AMD EPYC, Intel Xeon).", "HSE06 single point in our DFT code, 4 runs (164 atoms): 562 to 1,181 s each on 16 vCPUs (AMD EPYC, Intel Xeon)."]}